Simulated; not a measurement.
{"material": "amorphous SiO₂/largely crystalline HfO₂ with an oxide layer of 75% Na and 25% Tb", "family": "dipole layers between amorphous silica and largely crystalline hafnia", "design": {"dopant": "Na", "codopant": "Tb", "share": 25}, "added_cations_1e14_per_cm2": {"Na": 5.44, "Tb": 1.81}, "method": "Learned potentials made this structure. NEP89 quenched the two films, and PET-MAD relaxed them, and then, with every mass set to 25 u, melted the middle of the stack at 5000 K, held it at 3200 K for 4.5 ps, cooled it to 1400 K in 9 ps and then to 100 K, and relaxed it. r²SCAN in our DFT code at 500 eV (PAW, Γ point, dipole correction) then relaxed it for up to 12 steps, towards 0.12 eV/Å. Atoms tagged 0 stayed where the potentials put them, and those tagged 2 moved as one body. The undoped stacks' and crystalline oxides' values were calculated beforehand in our DFT code, with the same PAW files. A threshold shift is the vacuum step of a blank, which is the same stack with a layer of HfO₂, less this stack's. The learned potential is poor for open 4f shells, so it melted Y in place of Tb, and only the DFT relaxation tells the two apart. There Tb is trivalent, with its 4f electrons held in the core, so their levels are left out of the gap.", "check_against_measurements": "This method missed its check: for six elements, differences between mean shifts were 0.32 V off, where 0.25 was allowed and predicting no change gives 0.44. That supports a large change's direction, and not its size. The other quantities are unchecked. No measured shift was compared for Na. No measured shift was compared for Tb.", "limits": "There is no silicon channel, gate metal or fixed charge, and the layer was put at the interface by hand. The potentials have no explicit long-range electrostatics. PET-MAD's energies favour large dipoles more than r²SCAN's do, so it probably exaggerates differences between layers. The slab's free faces can set its gap. The melt's height is fixed by an assumed volume for each oxide, which the added thickness mostly repeats.", "note": "This is one small glass. Its step scatters from glass to glass by 0.6 to 1.2 V, depending on the layer, so only the mean of many is a prediction. A state's shares are as our DFT code divides it among the atoms, and another division would give other shares.", "caution": "Some of these results are doubtful; see the notes after them.", "zero_of_the_shifts": "The blank only adds HfO₂ to HfO₂, which should shift nothing, yet its vacuum step lies 0.26 ± 0.05 V from that of the stack with no layer, for an unknown cause. So the zero of these shifts is unsure by about that much, and those from the blank were mostly more negative than the measured ones.", "threshold_shift_of_all_cells_V": {"mean": -1.317, "standard_error": 0.083, "cells": 126, "mean_from_the_stack_with_no_layer": -1.059}, "r2SCAN": {"vacuum_step_hafnia_less_silica_eV": -0.363, "slab_gap_eV": 3.515, "highest_filled_state_shares": {"O": 0.93, "Si": 0.07, "Hf": 0.0, "Na": 0.0, "Tb": 0.0}, "lowest_empty_state_shares": {"O": 0.61, "Si": 0.19, "Hf": 0.08, "Na": 0.1, "Tb": 0.02}, "threshold_shift_V": -1.245, "largest_force_left_eV_per_angstrom": 0.077, "dopants": {"Na": {"effective_coordination_number": 4.05, "oxygen_bond_angstrom": 2.325, "share_of_its_oxygens_on_Si": 0.47, "share_of_its_oxygens_on_Hf": 0.63}, "Tb": {"effective_coordination_number": 6.23, "oxygen_bond_angstrom": 2.318, "share_of_its_oxygens_on_Si": 0.0, "share_of_its_oxygens_on_Hf": 1.0}}, "Si_O_Si_bridges": 45, "oxygens_on_one_Si": 6, "O_O_bonds": 0}, "structure_from_the_learned_potentials": {"cell_angstrom": [10.5, 10.5, 28.0], "elements": "O O O Si O Si O Si O O O Si Si O Si O Si O O Si O O O Si Si O O O Si Si O Si O Si O Si O Si O Si O O Si O Si O O O O Si O O O O O O O O O O Si O Si O Si O O O O O Si O Hf Hf O Hf O O O O O O Hf O Hf Hf O Hf O Hf O O O O O Hf Hf Hf O O Hf O Hf O O O O Hf Hf O O O Hf O O O Hf O O Hf O O O Hf O O O O O O Hf O Hf O O O Hf O O Hf O O Hf O Na Na O Na Na Tb Tb Na O O O O Na O", "tags": "11101001101000111110100100000011100101010110010010110101001111001000111022211212212212111122111211121212112121212212112221222121211121221212122111111111111111", "positions_angstrom": [[3.41, 7.407, 11.504], [4.175, 1.698, 12.007], [4.871, 0.047, 9.672], [3.048, 6.274, 8.314], [2.689, 5.704, 9.77], [3.704, 4.766, 5.849], [3.866, 1.414, 7.36], [4.249, 0.217, 12.676], [0.992, 8.183, 12.281], [5.513, 8.206, 5.235], [5.336, 6.05, 10.102], [8.765, 9.824, 6.167], [5.03, 0.634, 8.176], [2.208, 0.648, 5.411], [10.087, 7.613, 12.937], [7.523, 10.25, 10.668], [5.606, 7.185, 8.899], [5.42, 9.777, 12.024], [8.352, 1.911, 9.71], [8.962, 6.721, 6.358], [3.847, 4.665, 11.902], [8.94, 5.704, 7.638], [10.147, 10.12, 5.323], [2.302, 8.643, 11.463], [7.987, 1.631, 8.154], [7.657, 6.452, 5.388], [0.04, 3.918, 8.795], [5.44, 9.821, 7.285], [5.764, 9.775, 5.678], [8.961, 4.293, 8.435], [2.835, 9.916, 12.358], [6.012, 9.741, 10.523], [0.891, 1.291, 9.241], [3.611, 1.467, 5.759], [2.461, 5.691, 5.246], [3.865, 5.926, 10.875], [8.666, 0.412, 7.357], [9.411, 2.161, 12.294], [1.766, 6.825, 7.493], [0.868, 10.152, 9.052], [6.324, 6.992, 7.432], [8.101, 4.443, 9.816], [3.268, 3.078, 11.891], [6.371, 1.542, 8.227], [6.106, 6.777, 5.826], [9.607, 0.533, 12.005], [8.414, 3.063, 7.505], [5.112, 5.533, 5.423], [1.948, 9.283, 9.977], [1.471, 6.856, 5.884], [8.964, 8.508, 12.018], [9.938, 9.651, 9.713], [4.819, 0.511, 5.083], [2.525, 2.969, 13.35], [8.879, 8.308, 6.763], [5.825, 3.115, 10.423], [3.632, 4.993, 7.47], [3.628, 3.132, 5.437], [4.409, 0.164, 14.281], [10.434, 2.907, 11.262], [9.032, 9.844, 11.056], [6.313, 8.32, 9.786], [1.202, 9.896, 5.829], [1.726, 8.403, 5.35], [7.358, 3.05, 10.504], [1.096, 9.805, 7.434], [4.09, 7.516, 8.513], [7.354, 10.024, 5.35], [7.946, 2.812, 12.04], [2.301, 3.045, 10.539], [0.791, 2.819, 9.883], [10.402, 6.494, 5.617], [4.114, 9.495, 22.483], [9.371, 9.49, 22.495], [5.26, 0.742, 22.917], [2.936, 9.644, 18.86], [2.116, 0.786, 15.444], [0.334, 2.49, 21.099], [1.363, 6.151, 17.224], [5.586, 5.994, 21.098], [5.257, 4.244, 22.913], [4.147, 4.201, 18.82], [4.11, 5.991, 22.483], [8.116, 2.49, 20.912], [5.5, 4.114, 17.289], [1.452, 0.742, 21.381], [6.905, 4.241, 19.231], [2.748, 5.931, 18.823], [9.806, 2.531, 16.93], [8.014, 6.012, 18.697], [0.337, 9.491, 21.1], [8.112, 5.993, 20.912], [1.648, 0.745, 19.179], [1.571, 4.253, 19.182], [4.281, 2.336, 16.989], [1.446, 7.74, 21.377], [2.909, 2.729, 15.426], [3.23, 2.357, 18.819], [2.089, 7.771, 19.323], [2.82, 0.746, 22.856], [3.241, 9.513, 15.561], [0.014, 7.736, 22.911], [5.702, 7.752, 16.968], [5.256, 7.742, 22.914], [9.34, 7.417, 17.832], [7.04, 0.875, 19.211], [8.075, 0.742, 22.874], [0.224, 8.103, 16.438], [4.111, 2.491, 22.485], [6.988, 2.778, 17.063], [2.859, 5.988, 20.894], [1.583, 4.269, 15.518], [1.448, 4.24, 21.378], [2.865, 9.502, 20.896], [6.735, 5.896, 17.069], [5.592, 9.494, 21.104], [8.207, 2.487, 18.675], [6.958, 9.232, 16.783], [2.817, 4.243, 22.852], [9.368, 2.487, 22.495], [0.332, 5.989, 21.095], [6.827, 7.694, 19.164], [8.071, 7.742, 22.869], [6.702, 4.242, 21.394], [0.013, 4.238, 22.913], [1.808, 2.503, 17.323], [2.864, 2.489, 20.895], [4.393, 4.34, 15.534], [2.817, 7.744, 22.846], [9.551, 0.858, 18.817], [0.422, 0.837, 17.4], [9.366, 4.515, 18.427], [9.366, 5.988, 22.494], [9.869, 2.361, 13.79], [8.07, 4.241, 22.868], [8.12, 9.499, 20.913], [0.549, 4.146, 17.373], [0.018, 0.739, 22.916], [4.666, 7.806, 15.257], [6.706, 0.743, 21.398], [1.64, 9.477, 17.255], [5.591, 2.492, 21.105], [6.701, 7.743, 21.395], [4.11, 6.412, 17.478], [0.534, 4.3, 13.316], [5.715, 0.67, 17.396], [1.97, 8.026, 15.176], [8.335, 2.889, 15.246], [1.038, 0.74, 13.458], [8.244, 9.52, 18.565], [3.096, 6.131, 15.505], [8.12, 9.453, 14.873], [9.837, 6.084, 12.693], [9.741, 9.868, 16.593], [4.187, 0.692, 19.133], [4.239, 9.265, 17.332], [8.07, 6.166, 11.275], [9.902, 8.029, 14.531]]}, "structure_after_r2SCAN": {"cell_angstrom": [10.5, 10.5, 28.0], "elements": "O O O Si O Si O Si O O O Si Si O Si O Si O O Si O O O Si Si O O O Si Si O Si O Si O Si O Si O Si O O Si O Si O O O O Si O O O O O O O O O O Si O Si O Si O O O O O Si O Hf Hf O Hf O O O O O O Hf O Hf Hf O Hf O Hf O O O O O Hf Hf Hf O O Hf O Hf O O O O Hf Hf O O O Hf O O O Hf O O Hf O O O Hf O O O O O O Hf O Hf O O O Hf O O Hf O O Hf O Na Na O Na Na Tb Tb Na O O O O Na O", "tags": "11101001101000111110100100000011100101010110010010110101001111001000111022211212212212111122111211121212112121212212112221222121211121221212122111111111111111", "positions_angstrom": [[3.441, 7.481, 11.512], [4.103, 1.766, 11.71], [4.834, 0.027, 9.646], [3.048, 6.274, 8.314], [2.67, 5.791, 9.785], [3.704, 4.766, 5.849], [3.866, 1.414, 7.36], [4.275, 0.39, 12.533], [0.963, 8.227, 12.152], [5.513, 8.206, 5.235], [5.352, 6.073, 10.076], [8.765, 9.824, 6.167], [5.03, 0.634, 8.176], [2.208, 0.648, 5.411], [10.022, 7.718, 12.807], [7.518, 10.303, 10.49], [5.608, 7.203, 8.886], [5.475, 9.91, 11.994], [8.365, 1.96, 9.698], [8.962, 6.721, 6.358], [3.903, 4.726, 11.81], [8.94, 5.704, 7.638], [10.147, 10.12, 5.323], [2.317, 8.714, 11.443], [7.987, 1.631, 8.154], [7.657, 6.452, 5.388], [0.04, 3.918, 8.795], [5.44, 9.821, 7.285], [5.764, 9.775, 5.678], [8.961, 4.293, 8.435], [2.884, 9.976, 12.343], [6.012, 9.771, 10.482], [0.945, 1.319, 9.171], [3.611, 1.467, 5.759], [2.461, 5.691, 5.246], [3.884, 6.012, 10.85], [8.666, 0.412, 7.357], [9.411, 2.18, 12.238], [1.766, 6.825, 7.493], [0.909, 10.188, 9.028], [6.324, 6.992, 7.432], [8.114, 4.485, 9.81], [3.279, 3.18, 11.68], [6.371, 1.542, 8.227], [6.106, 6.777, 5.826], [9.518, 0.543, 11.977], [8.414, 3.063, 7.505], [5.112, 5.533, 5.423], [1.999, 9.353, 9.953], [1.471, 6.856, 5.884], [8.908, 8.526, 11.821], [9.97, 9.723, 9.653], [4.819, 0.511, 5.083], [2.469, 3.095, 13.081], [8.879, 8.308, 6.763], [5.839, 3.163, 10.371], [3.632, 4.993, 7.47], [3.628, 3.132, 5.437], [4.438, 0.632, 14.101], [10.493, 2.842, 11.209], [9.006, 9.894, 10.944], [6.3, 8.332, 9.785], [1.202, 9.896, 5.829], [1.726, 8.403, 5.35], [7.363, 3.105, 10.48], [1.096, 9.805, 7.434], [4.09, 7.516, 8.513], [7.354, 10.024, 5.35], [7.963, 2.884, 12.01], [2.321, 3.185, 10.338], [0.814, 2.836, 9.808], [10.402, 6.494, 5.617], [4.024, 10.097, 22.063], [9.281, 10.092, 22.075], [5.171, 1.344, 22.497], [2.875, 10.227, 18.478], [2.104, 1.287, 15.204], [0.245, 3.092, 20.678], [1.3, 6.707, 16.802], [5.496, 6.596, 20.678], [5.167, 4.846, 22.492], [4.06, 4.783, 18.433], [4.02, 6.593, 22.062], [8.027, 3.092, 20.492], [5.438, 4.71, 16.907], [1.362, 1.344, 20.96], [6.809, 4.832, 18.812], [2.685, 6.508, 18.408], [9.747, 3.114, 16.518], [7.94, 6.59, 18.3], [0.248, 10.093, 20.68], [8.022, 6.595, 20.491], [1.58, 1.335, 18.756], [1.476, 4.862, 18.771], [4.258, 2.905, 16.644], [1.357, 8.342, 20.956], [2.885, 3.241, 15.123], [3.173, 2.928, 18.436], [2.006, 8.343, 18.906], [2.731, 1.348, 22.436], [3.172, 9.98, 15.281], [-0.076, 8.338, 22.49], [5.675, 8.302, 16.564], [5.166, 8.344, 22.494], [9.294, 7.981, 17.548], [6.965, 1.478, 18.776], [7.985, 1.344, 22.454], [0.193, 8.596, 16.153], [4.021, 3.093, 22.065], [6.936, 3.389, 16.636], [2.77, 6.59, 20.473], [1.546, 4.787, 15.091], [1.358, 4.842, 20.958], [2.776, 10.104, 20.475], [6.705, 6.463, 16.638], [5.502, 10.097, 20.683], [8.138, 3.073, 18.243], [6.915, 9.784, 16.33], [2.727, 4.845, 22.431], [9.279, 3.089, 22.075], [0.242, 6.591, 20.675], [6.72, 8.273, 18.728], [7.982, 8.344, 22.448], [6.612, 4.844, 20.974], [-0.076, 4.841, 22.492], [1.751, 3.1, 16.942], [2.774, 3.091, 20.474], [4.342, 4.861, 15.122], [2.728, 8.346, 22.426], [9.486, 1.453, 18.376], [0.366, 1.404, 16.959], [9.286, 5.094, 18.014], [9.276, 6.59, 22.074], [9.889, 2.414, 13.713], [7.981, 4.843, 22.448], [8.031, 10.101, 20.492], [0.472, 4.717, 16.962], [-0.072, 1.341, 22.495], [4.583, 8.344, 14.875], [6.616, 1.345, 20.977], [1.592, 10.002, 16.901], [5.501, 3.094, 20.684], [6.611, 8.345, 20.975], [4.068, 6.921, 17.052], [0.516, 4.424, 13.065], [5.655, 1.224, 16.942], [1.872, 8.561, 14.828], [8.233, 3.396, 14.815], [1.162, 1.015, 13.211], [8.185, 10.104, 18.14], [3.023, 6.652, 15.08], [8.209, 10.023, 14.494], [9.762, 6.18, 12.63], [9.715, 10.381, 16.213], [4.127, 1.266, 18.739], [4.208, 9.745, 17.021], [7.968, 6.255, 11.247], [9.793, 8.272, 14.327]]}, "notes_on_the_results": {"known_limit": "Where our DFT code holds a lanthanide's 4f shell in the core, it uses pslibrary's PAW files with an added f projector. That projector was set by agreement with VASP, so a repeat in VASP isn't wholly independent. "}, "run_times": ["melt and quench of 2 cells with the learned potential PET-MAD, 64 runs (158 atoms): 2,491 to 6,196 s each on 4 vCPUs (AMD EPYC, Intel Xeon).", "r²SCAN relaxation in our DFT code, 127 runs (158 atoms): 100 to 1,220 s each on 16 vCPUs (AMD EPYC, Intel Xeon).", "HSE06 single point in our DFT code, 4 runs (158 atoms): 748 to 918 s each on 16 vCPUs (Intel Xeon)."]}